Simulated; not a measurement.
{"formula": "SnNbI6", "space_group": "C2/m", "property": "altermagnetism and spin splitting", "method": {"name": "r²SCAN+rVV10", "program": "dft", "known_error": "Its classing of a given order agreed with a second analysis for all 137 antiferromagnets in our tests, so it is as sure as the calculated order and structure."}, "notes": ["These values belong to the calculated collinear order, which may well not be the real one, and another order would have others.", "The values leave out spin–orbit coupling.", "The remaining notes are on the crystal's structure and ground state.", "Without a U, the gap in r²SCAN+rVV10 of a compound with moments on an open d shell can be several times too narrow.", "r²SCAN+rVV10 can choose the wrong magnetic order, or give one to a crystal that really has none."], "caution": "The crystal's structure or ground state is in some doubt; see the notes after the results.", "values": {"is_altermagnet": false, "largest_spin_moment_within_a_sphere_μB": 0.84}, "structure": {"cell": {"a": 7.063, "b": 12.449, "c": 7.627, "beta": 83.97}, "sites": [["Sn", "2a", 0, 0, 0], ["Nb", "2c", 0, 0, 0.5], ["I", "4i", 0.3239, 0, 0.2448], ["I", "8j", 0.1625, 0.1572, 0.701]], "relaxed_in": "r²SCAN+rVV10", "starting_structure": "a calculated one from the Alexandria database"}, "ground_state": {"method": "r²SCAN+rVV10", "program": "dft", "energy_above_hull_meV_per_atom": 59, "magnetic_order": "antiferromagnetic"}, "notes_on_the_results": {"notes": ["In the calculated order, spins are opposed in all of the Nb–Nb pairs at 7.06 Å and in half at 7.16 Å. The real crystal's pattern can be another.", "It isn't an altermagnet, since a translation takes one spin's atoms to the other's, which makes the two spins' bands the same at every k-point. None of the orders that were searched is one.", "The remaining notes are on the crystal's structure and ground state.", "The crystal's relaxation moved far from the starting structure."]}}